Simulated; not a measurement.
{"step": "cyclo[CCCH2CH2CCCH2CH]* → cyclo[CCCH2CHCCCHCH2]* + H*", "face": "Rh(211)", "about": "Part of a network of reactions for the thermal atomic layer deposition of Rh on itself. The slab was cut from the crystal at rev-vdW-DF2's lattice (a = 3.811 Å), and is 8.4 Å thick, with its lowest 50% of atoms held. It has (111) terraces three atoms wide, between (100) steps. In rev-vdW-DF2's tests of this slab with Cl, CO and an adatom, a finer k-mesh than the energies' moved an energy of adsorption by up to 0.02 eV (1.3%), a wider cell (where the site was the same) by 0.006 eV (0.4%), and more held layers by 0.03 eV (1.7%), where the percentages are of those energies' mean size. The clean slab has no moment in rev-vdW-DF2, but r²SCAN+rVV10 has a magnetic state that is 2 meV an atom lower, which isn't used.", "method": "Plane-wave PAW DFT in our DFT code. rev-vdW-DF2 made the structures and vibrations, from starts that learned potentials proposed, and r²SCAN+rVV10, optB88-vdW and RPBE are single points on those structures. optB88-vdW is close kin to rev-vdW-DF2, so their agreement shows little, and RPBE has no dispersion, so it binds large fragments too weakly. A star marks what is adsorbed. Each fragment is alone in its cell on a clean face, where a film that grows is crowded and rough. Energies are electronic, with no zero-point energy unless they say so. The slab is Rh72, with its lowest 36 atoms held, in a cell of 1.07 nm² by 25 Å, with a dipole correction. Its k-mesh is 2×2 shifted for structures and 3×3 for energies, which are extrapolated from a Gaussian smearing of 0.2 eV. Each energy had a search for lower electronic states. rev-vdW-DF2's also tested for a magnet, and the other methods have spin only where it found one. Wavenumbers are with the slab held still, so by the reduced mass the stretch of a bond to one of its atoms is too low, by up to about half where that atom is much the lighter. Reactants and products are each at their lowest found, and apart, from runs that aren't among those timed here. Atoms count as bonded within 1.22 times the sum of their covalent radii plus 0.1 Å, and hollows of different stacking aren't told apart.", "search": "The learned potential PET-MAD began 18 scans and 40 guesses with the bonds half made, and refined the lowest, which it also tried at 24 other places. Another learned potential climbed from 32 copies of the lowest tops. DFT tried 1 of the lowest paths, and a lower one may exist. Moves between sites and conformers are taken to be faster than the step. One calculator jumped between all these structures, which is the likely cause of any warning on its trajectory's energy.", "known_errors": ["Against 15 barriers of small molecules on Ru, Rh, Ir and NiAl, derived from measurements (three are those of functionals that match molecular beams, one of them RPBE), the mean absolute error was 0.41 eV (46% of the mean size) in rev-vdW-DF2, 0.50 (55%) in r²SCAN+rVV10, 0.35 (39%) in optB88-vdW and 0.16 (18%) in RPBE. On average rev-vdW-DF2 put the 7 from the gas 0.56 eV (77%) too low, the 5 splittings on the surface 0.29 eV (31%) too low and the 3 recombinations 0.28 eV (22%) too high. In rev-vdW-DF2, 29 differences between them of over 0.2 eV (0.87 on average) were 58% off, and 86% had the right sign. So rev-vdW-DF2 missed our pass mark (0.2 eV and 25%, with differences under 50% off and 85% right in sign). RPBE met it. Trends between faces are barely tested. No measured case had a halogen, a precursor or a large ligand, or was on Mo or a silicide.", "A random 162 steps were searched again on PET-MAD alone, about three times as hard and from another seed. In rev-vdW-DF2 its top was over 0.1 eV lower (about 14% of a typical barrier) in 24, and that much higher in 11. Only 10 of the lower ones were converged saddles that lead to the products, and those were at most 0.5 eV lower.", "As a test of the program alone, VASP made r²SCAN+rVV10 single points on the same structures for 1099 steps of smaller fragments without spin. Its barriers differed from our DFT code's by a mean 0.004 eV (0.6% of their mean size), and by at most 0.03."], "outcome": "The top is a saddle that was converged on DFT's forces, with a negative curvature along its mode. DFT relaxations from its two sides gave the structures before and after it. Those could stop at 0.05 eV/Å, so either may be a shelf and no true minimum.", "top_above_the_reactants_eV": {"rev-vdW-DF2": 0.67, "r²SCAN+rVV10": 0.69, "optB88-vdW": 0.76, "RPBE": 0.82, "range": "0.15 eV, 20% of their mean size (0.09 eV without RPBE)"}, "reaction_energy_eV": {"rev-vdW-DF2": -0.08, "r²SCAN+rVV10": -0.11, "optB88-vdW": -0.02, "RPBE": 0.06, "range": "0.17 eV, of values near zero (0.09 eV without RPBE)", "signs": "differ, but only by RPBE's"}, "rates": {"about": "By transition-state theory, at kT/h over the highest in free energy of the top and the two sides, with no tunnelling, diffusion or count of equivalent paths. Where two fragments meet, a constant is per site, and is to be multiplied by both coverages. The adsorbate's atoms vibrate harmonically on a rigid slab, with imaginary modes and those under 50 cm⁻¹ raised to that, which understates the entropy of what is loosely bound.", "°C": [200, 300, 400], "forward": {"rev-vdW-DF2_zero_point_change_to_the_top_eV": -0.16, "rev-vdW-DF2_prefactor_over_the_top_at_300_°C_per_s": "4.9e+12", "log10_rate_constant_per_s": {"rev-vdW-DF2": [7.1, 8.2, 8.9], "r²SCAN+rVV10": [7.0, 8.0, 8.8], "optB88-vdW": [6.1, 7.3, 8.2], "RPBE": [5.5, 6.8, 7.8], "range": [1.6, 1.4, 1.1], "range_without_RPBE": [1.0, 0.9, 0.7]}}, "backward": {"rev-vdW-DF2_zero_point_change_to_the_top_eV": 0.01, "rev-vdW-DF2_prefactor_over_the_top_at_300_°C_per_s": "8.1e+12", "log10_rate_constant_per_s": {"rev-vdW-DF2": [4.8, 6.3, 7.3], "r²SCAN+rVV10": [4.3, 5.8, 6.9], "optB88-vdW": [4.5, 6.0, 7.1], "RPBE": [4.7, 6.2, 7.2], "range": [0.5, 0.5, 0.4], "range_without_RPBE": [0.5, 0.5, 0.4]}}}, "in_rev-vdW-DF2": {"apart": {"cyclo[CCCH2CH2CCCH2CH]*": "C to 2 Rh (×4); C to 1 Rh", "cyclo[CCCH2CHCCCHCH2]*": "C to 2 Rh (×4); C to 1 Rh (×2)", "H*": "H to 2 Rh"}, "along_the_path": {"before": {"eV_against_the_top_on_the_structures_mesh": -0.65, "parting_C3–H5_Å": 1.1, "bonded": "C to 2 Rh (×4); C to 1 Rh"}, "top": {"eV_against_the_top_on_the_structures_mesh": 0.0, "parting_C3–H5_Å": 1.58, "bonded": "C to 2 Rh (×4); C to 1 Rh (×2); H to 1 Rh"}, "after": {"eV_against_the_top_on_the_structures_mesh": -0.67, "parting_C3–H5_Å": 2.77, "bonded": "C to 2 Rh (×4); C to 1 Rh (×2); H to 3 Rh"}}, "at_the_top": {"bonds_to_the_slab_Å": {"C1–Rh(s)": [2.06, 2.14], "C2–Rh(s)": [2.06, 2.11], "C3–Rh(s)": [2.3], "H5–Rh(s)": [1.6], "C9–Rh(s)": [2.09, 2.09], "C10–Rh(s)": [2.08, 2.08], "C14–Rh(s)": [2.19]}, "own_bonds_Å": {"C1–C2": 1.42, "C2–C3": 1.48, "C3–C6": 1.54, "C6–C9": 1.52, "C9–C10": 1.44, "C10–C11": 1.52, "C1–C14": 1.46, "C11–C14": 1.54}, "bader_charge_e": -0.65, "bader_charges_e": {"C1": -0.21, "C2": -0.2, "C3": -0.04, "C6": 0.05, "C9": -0.2, "C10": -0.2, "C11": 0.04, "C14": -0.06}, "work_function_eV": {"clean": 5.15, "with_it": 4.44}, "d_band_centre_of_the_bonded_atoms_when_clean_eV": -1.75, "largest_move_of_a_slab_atom_Å": 0.22, "wavenumbers_cm-1": "852i 167 190 246 252 293 321 355 374 378 417 443 489 501 573 620 673 710 724 793 821 856 898 947 967 1008 1071 1075 1124 1163 1183 1185 1258 1276 1293 1340 1386 1413 1986 2862 2890 2934 2939 2943 2976", "structure_Å": "C1 0.00 0.00 1.16; C2 -1.11 0.88 1.13; C3 -2.53 0.85 1.57; H4 -2.68 1.50 2.44; H5 -3.68 1.74 0.96; C6 -3.24 -0.50 1.77; H7 -2.90 -0.94 2.73; H8 -4.32 -0.29 1.88; C9 -3.04 -1.50 0.64; C10 -1.92 -2.41 0.63; C11 -0.84 -2.41 1.70; H12 -0.38 -3.41 1.75; H13 -1.29 -2.21 2.69; C14 0.29 -1.41 1.43; H15 1.16 -1.58 2.08; Rh(s) -0.87 0.06 -0.80; Rh(s) 1.53 0.83 0.06; Rh(s) -0.59 2.56 0.06; Rh(s) -3.03 1.72 -0.50; Rh(s) -3.33 -0.83 -1.32; Rh(s) -4.73 -2.56 0.02; Rh(s) -1.23 -2.53 -1.33; Rh(s) -2.66 -4.25 0.01; Rh(s) 1.18 -1.72 -0.55"}}, "run_times": ["a search for a fragment's poses with the learned potential PET-MAD (87 atoms): 891 s on 16 vCPUs (Intel Xeon).", "a search for a step's saddles with the learned potential PET-MAD (87 atoms): 1,088 s on 16 vCPUs (Intel Xeon).", "rev-vdW-DF2 search for a saddle and its ends in our DFT code, with the learned potential PET-MAD choosing the steps (87 atoms): 620 s on 16 vCPUs (AMD EPYC).", "rev-vdW-DF2 relaxation of a slab in our DFT code (72 atoms): 34 s on 16 vCPUs (AMD EPYC).", "rev-vdW-DF2 single point on a slab in our DFT code, with a search for lower electronic states, 3 runs (72 to 87 atoms): 25 to 639 s each on 16 vCPUs (AMD EPYC, Intel Xeon).", "r²SCAN+rVV10 single point on a slab in our DFT code, with a search for lower electronic states, 2 runs (72 to 87 atoms): 122 to 242 s each on 16 vCPUs (AMD EPYC).", "optB88-vdW single point on a slab in our DFT code, with a search for lower electronic states, 2 runs (72 to 87 atoms): 38 to 65 s each on 16 vCPUs (AMD EPYC).", "RPBE single point on a slab in our DFT code, with a search for lower electronic states, 2 runs (72 to 87 atoms): 29 to 39 s each on 16 vCPUs (AMD EPYC).", "searches for saddles and their ends with a learned potential, and not DFT (87 atoms): 22 s on one shared H100.", "rev-vdW-DF2 force constants of an adsorbate by finite differences in our DFT code, 3 runs (87 atoms): 480 to 2,312 s each on 16 vCPUs (AMD EPYC, Intel Xeon)."]}